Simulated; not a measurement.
{"material": "amorphous In₄₇Sn₃₀Zr₂₃ oxide", "nominal_atomic_percent": {"In": 17.0, "O": 63.83, "Sn": 10.85, "Zr": 8.32}, "how_its_cells_were_made": "The learned potential PET-MAD-S 1.6 cooled 6 melts of about 100 atoms (starting temperature 3500 to 4300 K) at 77 to 260 K/ps, with its pressure corrected to DFT's, to 45% of their starting temperature, and then to 300 K in a few ps. VASP, in r²SCAN+rVV10 without spin, then relaxed each glass's atoms and volume at 0 K. Springs kept the hot anions from pairing. So fast a quench leaves more disorder than a real glass has, and the composition may really crystallise or unmix.", "cell": "Number 2 of 6. One cell's values scatter about the glass's.", "atoms_in_the_cell": {"In": 18, "O": 65, "Sn": 11, "Zr": 8}, "structure": {"method": "A learned potential's quench, last relaxed in r²SCAN+rVV10 by our DFT code.", "cubic_cell_side_angstrom": 10.922, "positions_angstrom": {"In": [[6.72, 10.79, 5.68], [0.77, 10.07, 4.72], [0.6, 1.14, 7.36], [7.27, 3.05, 8.07], [3.22, 5.08, 3.3], [3.69, 1.51, 8.74], [6.35, 0.93, 10.71], [4.74, 3.77, 0.49], [9.06, 1.91, 5.5], [2.21, 7.38, 7.21], [5.28, 9.11, 9.0], [8.83, 8.51, 3.48], [5.16, 5.67, 8.27], [10.14, 1.97, 10.26], [4.69, 3.04, 5.46], [10.4, 6.91, 0.31], [9.81, 8.83, 6.84], [5.1, 0.4, 2.66]], "O": [[9.27, 6.44, 3.74], [0.66, 3.17, 0.33], [6.82, 9.75, 10.43], [4.1, 1.6, 6.81], [3.18, 8.35, 8.96], [8.71, 3.91, 6.65], [5.28, 9.79, 6.97], [5.02, 9.32, 2.02], [10.59, 8.28, 4.97], [0.52, 4.55, 3.23], [10.28, 10.28, 3.16], [7.15, 7.24, 2.54], [1.85, 0.86, 5.36], [8.33, 7.71, 10.76], [3.56, 6.72, 1.84], [8.19, 9.58, 1.77], [5.28, 7.62, 10.63], [6.38, 4.79, 1.28], [8.09, 4.21, 3.78], [0.06, 7.74, 2.21], [6.81, 6.03, 5.28], [8.25, 0.91, 9.81], [4.98, 0.9, 4.65], [4.78, 0.12, 9.66], [9.25, 5.29, 1.04], [0.04, 2.71, 6.04], [7.53, 8.87, 5.27], [1.71, 0.31, 0.19], [10.03, 2.21, 3.51], [9.95, 6.01, 9.27], [5.55, 3.91, 7.22], [4.91, 6.79, 4.0], [2.16, 9.57, 3.07], [10.05, 0.38, 0.85], [6.32, 7.48, 7.92], [0.58, 3.13, 8.6], [10.2, 10.86, 6.17], [8.98, 6.74, 7.01], [10.75, 9.02, 10.74], [7.46, 1.44, 6.79], [1.42, 6.13, 10.83], [7.06, 5.37, 9.33], [5.12, 4.06, 3.67], [2.21, 8.82, 0.39], [7.94, 0.69, 4.2], [2.25, 9.13, 5.99], [1.62, 1.44, 2.76], [6.86, 1.02, 1.78], [3.11, 2.83, 10.1], [8.62, 9.02, 8.47], [8.77, 2.74, 1.13], [8.96, 3.5, 9.3], [2.33, 0.08, 8.03], [6.25, 2.98, 10.11], [0.6, 8.48, 8.07], [4.56, 9.22, 4.71], [4.3, 1.67, 1.23], [4.14, 6.73, 6.75], [10.73, 0.2, 9.1], [1.52, 5.49, 8.05], [2.94, 4.02, 1.49], [3.81, 5.31, 9.86], [10.8, 5.46, 5.73], [2.28, 6.78, 4.21], [2.74, 3.65, 4.8]], "Sn": [[8.7, 5.49, 5.42], [1.14, 2.58, 4.33], [3.65, 8.21, 3.2], [0.34, 6.58, 3.96], [7.86, 4.25, 10.87], [8.78, 0.69, 2.38], [2.27, 2.07, 1.03], [9.67, 3.96, 2.48], [8.15, 7.03, 8.83], [6.63, 8.39, 1.01], [6.46, 5.5, 3.26]], "Zr": [[0.75, 9.9, 1.55], [10.52, 4.75, 7.7], [1.48, 9.68, 9.48], [3.24, 7.19, 10.85], [5.68, 7.74, 5.75], [3.58, 10.64, 5.99], [1.79, 4.44, 9.86], [8.95, 9.99, 10.24]]}}, "density": {"method": "The volume that VASP's r²SCAN+rVV10 gave after the learned potential's quench.", "known_error": "It was 4% from the measured density (root mean square) in 45 oxide glasses and dense films.", "g_per_cm3": 6.55}, "thermal_conductivity": {"method": "Calculated by the harmonic theory of Allen and Feldman, in r²SCAN+rVV10 without spin, by our plane-wave PAW DFT code. That relaxed the cell's atoms again at its volume, to 0.003 eV/Å, and found its force constants by perturbation theory, at 500 eV and Γ. They were interpolated to 4×4×4 wavevectors, with the long-ranged forces of the Born charges. A mode's diffusivity sums its couplings to the others by the heat flux, and we gave that sum's delta function a Gaussian's standard deviation of 1 meV, which is four spacings of the lower half of the modes. The modes have Bose–Einstein statistics, and the structure is frozen at every temperature. Anharmonicity, the long free paths of sound waves, any electrons' heat and a film's interfaces are left out.", "known_error": "It usually reads low, and it failed its check on films. For about 55 bulk oxide glasses at room temperature, it gave a median 0.8 of the measured value, and 0.65 to 1.1 for eight in ten. About a quarter of those were measured as diffusivities, which we multiplied by our own heat capacities. For 19 oxide and nitride films the median was 0.8 too, but that range was 0.5 to 1.6, and it predicted the changes between one laboratory's films no better than assuming none. In–Zn and In–Ga–Zn oxides read 0.45 to 0.75, and no oxide of Hf or Zr could be checked. Other temperatures are nearly unchecked, and the cold values can be much lower still, as Si₃N₄'s was at 100 K.", "at_300_k_w_per_m_k": 0.87, "along_x_y_and_z_at_300_k_w_per_m_k": [0.845, 0.854, 0.91], "by_temperature_w_per_m_k": {"100 K": 0.448, "150 K": 0.612, "200 K": 0.73, "250 K": 0.813, "300 K": 0.87, "400 K": 0.939, "500 K": 0.977, "600 K": 0.999}}, "dielectric_response": {"method": "Perturbation theory in r²SCAN+rVV10 by our DFT code, on a shifted 2×2×2 mesh, with the ions' part from the harmonic modes at Γ. One soft mode can dominate that part in a cell.", "known_error": "These weren't themselves checked against measurements. In 356 oxide cells both constants were a median 2% above those of a method in VASP, whose static constant erred by about 25% against measured oxides. That one was 1.6 to 1.8 times too high for five of nine films with much La or Zr, and only 0.4 to 0.6 of the four highest measured constants, those of Nb₂O₅, SrTa₂O₆, LaLuO₃ and a bismuth borate.", "electronic_dielectric_constant": 4.43, "static_dielectric_constant": 17.1, "mean_born_charges_e": {"In": 3.36, "O": -2.25, "Sn": 4.18, "Zr": 5.0}}, "notes_on_the_results": {"remarks": ["1 of the 6 melts showed Bragg peaks at first, and ended amorphous only when cooled again, faster."]}, "run_times": ["r²SCAN+rVV10 relaxation, perturbation theory with a field and Allen–Feldman sums in our DFT code (102 atoms): 566 s on 16 vCPUs (AMD EPYC)."]}